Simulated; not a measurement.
{"material": "BeAu on Si(110)", "family": "metallic compounds on silicon and germanium", "design": {"semiconductor": "Si", "face": "(110)", "contact": "BeAu"}, "name": "BeAu on Si(110)", "semiconductor": "Si", "semiconductor_face": "(110)", "contact": "BeAu", "contact_structure": "relaxed from COD 1510595", "contact_space_group": "P2_13", "spin": "none, so any magnetic order is left out", "terminating_element": null, "segregated_element": null, "method": "Periodic cells of alternating semiconductor and contact, each with two interfaces and its own orientation of the contact, which takes the strain. The learned potential PET-MAD chose each cell's endings and arrangement. Our DFT code then relaxed all but the semiconductor's middle in r²SCAN (PAW, 480 eV). A barrier joins r²SCAN's Fermi level to the bulk's HSE06 band edges through the electrostatic potential in that middle, with spin–orbit coupling in the valence edge. It and the interface energy are means of the cell's two interfaces. The interface energy is against the bulk semiconductor and the strained contact, whose strain energy is the learned potential's, at the chemical potentials given, which are in the middle of any range that is left free, and against the pure element for any added atoms. That with no reservoir has each cell at the potentials that favour it least, of those that the two crystals allow. A relaxation has settled once its forces are under 0.12 eV/Å and the next step promises under 0.03 eV, or once they are under 0.35 eV/Å and two steps have gained under 0.03 eV.", "check_against_measurements": {"summary": "This method failed its comparison with measurements on such contacts. Against published barriers of 12 compound contacts on Si and Ge, half of them sputtered nitrides and most with one reading, it was 0.30 eV off (root mean square). The difference between two contacts was 0.36 eV off, which is worse than the 0.26 eV of predicting none, and had the right sign in only 7 of 18 pairs that differ by 0.2 eV or more. Three of the nitrides, including the worst miss, had an amorphous layer at the interface, which the calculation lacks, but it fails without them too. SiGe and interface energies are unchecked. So these values are this method's, and aren't known to be a real contact's.", "properties": {}}, "notes": ["with one cell, the barrier is that of the arrangement found, and another search could give a different one", "every interface is clean and at 0 K; the search lets the outer 3 to 4 Å of each crystal mix, which for a reactive metal can take up most or all of the contact, as that may be only 11 Å thick", "the search is short and can miss the lowest arrangement, and the barriers have no image lowering or band bending", "the k-mesh is shifted to leave out the zone's centre, so states at a band's very edge aren't sampled; a negative barrier means that the Fermi level lies in the band, and its size is rough", "VASP supplied the band edges' small steps from the k-mesh to the true extrema, and the spin–orbit shift"], "electron_barrier_eV": 0.76, "hole_barrier_eV": 0.36, "hse06_band_gap_eV": 1.12, "interface_energy_J_per_m2": 0.94, "interface_energy_with_no_reservoir_J_per_m2": 1.01, "values_are": "means over the cells", "cells_without_a_result": 0, "barrier_standard_error_eV": 0.14, "barrier_standard_error_is": "from the 0.14 eV by which such a contact's cells usually scatter", "chemical_potentials_against_the_elements_eV": {"Si": 0.0, "Be": -0.13, "Au": -0.13}, "cells": [{"contact_face": "(110)", "contact_strains_percent": [0.5, 0.5], "area_angstrom2": 62.8, "formula": "Au32Be28Si79", "electron_barrier_eV": 0.76, "hole_barrier_eV": 0.36, "interface_energy_J_per_m2": 0.94, "k_mesh": [4, 4, 1], "largest_force_eV_per_angstrom": 0.066, "relaxation_settled": true, "thickest_mixed_layer_angstrom": 0.0, "contact_atoms": 60, "contact_atoms_over_3.6_angstrom_from_the_semiconductors": 40, "structure_from_the_learned_potential": {"lattice_angstrom": [[3.846, 5.44, 0.0], [-7.693, 5.44, 0.0], [-0.833, 2.254, 38.377]], "species": ["Be", "Be", "Au", "Be", "Au", "Be", "Au", "Au", "Au", "Au", "Be", "Be", "Au", "Au", "Be", "Si", "Si", "Si", "Si", "Si", "Si", "Si", "Si", "Si", "Si", "Si", "Si", "Si", "Si", "Si", "Si", "Si", "Si", "Si", "Si", "Si", "Si", "Si", "Si", "Si", "Si", "Si", "Si", "Si", "Si", "Si", "Si", "Si", "Si", "Si", "Si", "Si", "Si", "Si", "Si", "Si", "Si", "Si", "Si", "Si", "Si", "Si", "Si", "Si", "Si", "Si", "Si", "Si", "Si", "Si", "Si", "Si", "Si", "Si", "Si", "Si", "Si", "Si", "Si", "Si", "Si", "Si", "Si", "Si", "Si", "Si", "Si", "Si", "Si", "Si", "Si", "Si", "Si", "Si", "Au", "Au", "Be", "Au", "Au", "Au", "Au", "Au", "Au", "Be", "Be", "Be", "Be", "Be", "Be", "Be", "Be", "Au", "Au", "Au", "Au", "Au", "Au", "Be", "Be", "Au", "Au", "Be", "Be", "Be", "Be", "Be", "Be", "Au", "Au", "Au", "Au", "Au", "Au", "Be", "Be", "Au", "Au", "Be", "Be"], "cartesian_positions_angstrom": [[-4.05, 9.755, -15.975], [-0.262, 7.082, -15.841], [2.029, 6.234, -15.401], [-5.686, 6.032, -15.31], [-1.78, 8.991, -15.268], [-1.841, 3.33, -15.226], [0.47, 2.491, -14.791], [-3.306, 5.207, -14.504], [-4.276, 7.894, -14.336], [-0.438, 5.097, -14.019], [1.84, 4.349, -13.874], [-1.98, 7.055, -13.718], [-3.633, 10.706, -13.589], [0.289, 7.883, -13.572], [-1.303, 1.607, -13.297], [-5.235, 6.018, -12.872], [0.052, 4.063, -11.789], [-1.922, 8.086, -11.625], [-5.701, 8.036, -11.545], [-4.037, 4.274, -11.566], [-1.974, 2.867, -11.544], [-3.833, 9.485, -11.512], [0.051, 5.401, -9.76], [-1.872, 6.771, -9.673], [-1.941, 1.408, -9.663], [3.826, 5.464, -9.619], [-3.842, 5.482, -9.562], [-5.782, 6.803, -9.536], [0.004, 4.107, -7.751], [-1.906, 8.149, -7.732], [-1.912, 2.723, -7.705], [-3.842, 9.519, -7.702], [-3.833, 4.075, -7.683], [1.912, 2.745, -7.654], [-1.92, 6.807, -5.785], [-5.77, 6.799, -5.756], [-1.914, 1.362, -5.779], [-3.844, 5.444, -5.766], [0.006, -0.004, -5.772], [0.001, 5.445, -5.793], [-3.846, 4.08, -3.846], [-3.846, 9.519, -3.846], [0.0, 4.08, -3.846], [-1.923, 8.159, -3.846], [1.923, 2.72, -3.846], [-1.923, 2.72, -3.846], [-1.923, 6.8, -1.923], [-5.77, 6.8, -1.923], [-1.923, 1.36, -1.923], [-3.846, 5.44, -1.923], [0.0, 0.0, -1.923], [0.0, 5.44, -1.923], [-3.846, 4.08, 0.0], [-3.846, 9.519, 0.0], [0.0, 4.08, 0.0], [-1.923, 8.159, 0.0], [1.923, 2.72, 0.0], [-1.923, 2.72, 0.0], [-1.923, 6.8, 1.923], [-5.77, 6.8, 1.923], [-1.923, 1.36, 1.923], [-3.846, 5.44, 1.923], [0.0, 0.0, 1.923], [0.0, 5.44, 1.923], [-3.846, 4.08, 3.846], [-3.846, 9.519, 3.846], [0.0, 4.08, 3.846], [-1.923, 8.159, 3.846], [1.923, 2.72, 3.846], [-1.923, 2.72, 3.846], [-1.931, 6.805, 5.776], [-5.767, 6.791, 5.767], [-1.93, 1.359, 5.778], [-3.846, 5.431, 5.778], [-0.004, -0.002, 5.782], [-0.011, 5.444, 5.764], [-0.007, 4.063, 7.667], [1.915, 2.724, 7.678], [-3.855, 4.075, 7.712], [-1.933, 8.156, 7.712], [-3.852, 9.524, 7.72], [-1.929, 2.702, 7.721], [0.01, 5.398, 9.594], [-3.889, 5.5, 9.611], [-1.894, 6.758, 9.621], [-5.828, 6.85, 9.641], [1.917, 6.761, 9.652], [-3.842, 10.843, 9.69], [-3.879, 4.136, 11.547], [-1.957, 2.746, 11.533], [-0.093, 4.158, 11.601], [1.855, 2.793, 11.593], [-1.864, 8.019, 11.604], [-3.798, 9.42, 11.615], [-4.88, 6.263, 12.66], [-0.735, 5.878, 13.199], [-0.519, 8.226, 13.522], [-3.365, 10.296, 13.786], [-2.108, 1.985, 13.826], [0.762, 2.161, 14.119], [-3.231, 4.748, 14.186], [-2.452, 7.551, 14.757], [1.566, 4.768, 14.791], [-0.801, 3.932, 14.748], [-4.754, 6.558, 14.982], [-0.046, 6.595, 15.463], [-4.03, 9.179, 15.629], [-4.964, 3.897, 15.713], [-0.96, 1.203, 15.814], [1.265, 2.846, 16.389], [-2.548, 5.569, 16.391], [-6.453, 5.698, 16.428], [-2.58, 3.053, 16.438], [-0.303, 4.73, 17.089], [-4.15, 7.396, 17.154], [2.565, 4.716, 17.566], [-1.256, 7.436, 17.486], [1.026, 6.618, 18.08], [-2.812, 9.287, 18.16], [-0.407, 1.993, 18.088], [-4.29, 4.688, 18.091], [-5.843, 6.556, 18.764], [-2.011, 3.879, 18.739], [0.867, 3.866, 19.128], [-2.951, 6.588, 19.172], [3.213, 5.542, 19.788], [-0.668, 8.272, 19.801], [-4.492, 8.433, 19.836], [-0.687, 5.77, 19.795], [-2.222, 1.985, 20.356], [-6.055, 4.69, 20.415], [0.675, 1.98, 20.792], [-3.197, 4.743, 20.798], [-0.883, 3.832, 21.299], [-4.742, 6.564, 21.494], [1.481, 4.708, 21.376], [-2.358, 7.443, 21.546], [-3.898, 9.355, 22.092], [-0.103, 6.631, 22.073]]}, "structure_relaxed_in_r2scan": {"lattice_angstrom": [[3.846, 5.44, 0.0], [-7.693, 5.44, 0.0], [-0.842, 2.249, 38.358]], "species": ["Be", "Be", "Au", "Be", "Au", "Be", "Au", "Au", "Au", "Au", "Be", "Be", "Au", "Au", "Be", "Si", "Si", "Si", "Si", "Si", "Si", "Si", "Si", "Si", "Si", "Si", "Si", "Si", "Si", "Si", "Si", "Si", "Si", "Si", "Si", "Si", "Si", "Si", "Si", "Si", "Si", "Si", "Si", "Si", "Si", "Si", "Si", "Si", "Si", "Si", "Si", "Si", "Si", "Si", "Si", "Si", "Si", "Si", "Si", "Si", "Si", "Si", "Si", "Si", "Si", "Si", "Si", "Si", "Si", "Si", "Si", "Si", "Si", "Si", "Si", "Si", "Si", "Si", "Si", "Si", "Si", "Si", "Si", "Si", "Si", "Si", "Si", "Si", "Si", "Si", "Si", "Si", "Si", "Si", "Au", "Au", "Be", "Au", "Au", "Au", "Au", "Au", "Au", "Be", "Be", "Be", "Be", "Be", "Be", "Be", "Be", "Au", "Au", "Au", "Au", "Au", "Au", "Be", "Be", "Au", "Au", "Be", "Be", "Be", "Be", "Be", "Be", "Au", "Au", "Au", "Au", "Au", "Au", "Be", "Be", "Au", "Au", "Be", "Be"], "cartesian_positions_angstrom": [[-4.001, 9.775, -15.968], [-0.238, 7.095, -15.825], [2.077, 6.243, -15.432], [-5.721, 6.009, -15.243], [-1.755, 8.989, -15.263], [-1.861, 3.351, -15.21], [0.471, 2.504, -14.8], [-3.281, 5.218, -14.493], [-4.274, 7.869, -14.404], [-0.365, 5.118, -14.047], [1.9, 4.331, -14.009], [-1.985, 7.096, -13.71], [-3.614, 10.695, -13.576], [0.317, 7.928, -13.559], [-1.322, 1.545, -13.266], [-5.21, 6.069, -12.85], [0.025, 4.057, -11.801], [-1.933, 8.09, -11.61], [-5.714, 8.044, -11.47], [-4.05, 4.269, -11.528], [-1.996, 2.864, -11.532], [-3.845, 9.473, -11.479], [0.028, 5.387, -9.754], [-1.883, 6.774, -9.664], [-1.962, 1.391, -9.666], [3.816, 5.456, -9.609], [-3.855, 5.489, -9.539], [-5.801, 6.801, -9.488], [-0.007, 4.095, -7.752], [-1.914, 8.145, -7.728], [-1.924, 2.712, -7.708], [-3.849, 9.515, -7.698], [-3.842, 4.069, -7.674], [1.905, 2.747, -7.627], [-1.924, 6.81, -5.781], [-5.774, 6.794, -5.746], [-1.921, 1.357, -5.777], [-3.844, 5.442, -5.762], [0.001, -0.009, -5.771], [-0.009, 5.44, -5.796], [-3.846, 4.08, -3.846], [-3.846, 9.519, -3.846], [0.0, 4.08, -3.846], [-1.923, 8.159, -3.846], [1.923, 2.72, -3.846], [-1.923, 2.72, -3.846], [-1.923, 6.8, -1.923], [-5.77, 6.8, -1.923], [-1.923, 1.36, -1.923], [-3.846, 5.44, -1.923], [0.0, 0.0, -1.923], [0.0, 5.44, -1.923], [-3.846, 4.08, 0.0], [-3.846, 9.519, 0.0], [0.0, 4.08, 0.0], [-1.923, 8.159, 0.0], [1.923, 2.72, 0.0], [-1.923, 2.72, 0.0], [-1.923, 6.8, 1.923], [-5.77, 6.8, 1.923], [-1.923, 1.36, 1.923], [-3.846, 5.44, 1.923], [0.0, 0.0, 1.923], [0.0, 5.44, 1.923], [-3.846, 4.08, 3.846], [-3.846, 9.519, 3.846], [0.0, 4.08, 3.846], [-1.923, 8.159, 3.846], [1.923, 2.72, 3.846], [-1.923, 2.72, 3.846], [-1.933, 6.806, 5.775], [-5.772, 6.792, 5.772], [-1.933, 1.363, 5.781], [-3.849, 5.43, 5.78], [-0.01, -0.006, 5.789], [-0.012, 5.443, 5.757], [-0.015, 4.06, 7.656], [1.905, 2.726, 7.686], [-3.863, 4.075, 7.718], [-1.941, 8.159, 7.707], [-3.858, 9.527, 7.736], [-1.936, 2.7, 7.727], [0.001, 5.402, 9.558], [-3.911, 5.502, 9.61], [-1.908, 6.752, 9.598], [-5.843, 6.86, 9.648], [1.905, 6.758, 9.65], [-3.85, 10.844, 9.708], [-3.906, 4.12, 11.538], [-1.992, 2.742, 11.524], [-0.129, 4.157, 11.555], [1.839, 2.813, 11.609], [-1.876, 7.985, 11.592], [-3.801, 9.405, 11.632], [-4.926, 6.232, 12.63], [-0.695, 5.83, 13.228], [-0.501, 8.182, 13.512], [-3.367, 10.321, 13.787], [-2.086, 1.994, 13.815], [0.776, 2.181, 14.113], [-3.25, 4.715, 14.138], [-2.443, 7.541, 14.722], [1.589, 4.773, 14.8], [-0.809, 3.943, 14.796], [-4.735, 6.514, 14.97], [-0.003, 6.623, 15.486], [-3.998, 9.184, 15.638], [-4.986, 3.87, 15.712], [-0.963, 1.227, 15.808], [1.292, 2.846, 16.405], [-2.476, 5.567, 16.277], [-6.452, 5.689, 16.421], [-2.588, 3.057, 16.43], [-0.309, 4.738, 17.097], [-4.142, 7.386, 17.132], [2.562, 4.732, 17.569], [-1.261, 7.439, 17.502], [1.023, 6.628, 18.068], [-2.811, 9.301, 18.14], [-0.374, 2.01, 18.08], [-4.267, 4.703, 18.046], [-5.835, 6.549, 18.757], [-2.023, 3.886, 18.741], [0.861, 3.905, 19.128], [-2.947, 6.616, 19.188], [3.261, 5.552, 19.796], [-0.64, 8.279, 19.796], [-4.49, 8.436, 19.823], [-0.697, 5.78, 19.789], [-2.206, 1.992, 20.304], [-6.04, 4.696, 20.385], [0.706, 1.992, 20.791], [-3.201, 4.761, 20.786], [-0.866, 3.82, 21.249], [-4.714, 6.559, 21.506], [1.48, 4.738, 21.326], [-2.343, 7.462, 21.535], [-3.866, 9.374, 22.06], [-0.091, 6.659, 22.042]]}}], "notes_on_the_results": {"notes": ["the search could add or remove atoms at the chemical potentials given, as if from a reservoir, and the interface energy includes what that gained; had the two crystals been their only source, with pure elements left over, the same cells would give 1.01 J/m², or less if those elements reacted in turn"]}, "run_times": ["structure search with the learned potential PET-MAD (139 atoms): 429 s on 16 vCPUs (Intel Xeon).", "r²SCAN relaxation in our DFT code (139 atoms): 96 s on 16 vCPUs (AMD EPYC).", "r²SCAN single point in our DFT code (139 atoms): 291 s on 16 vCPUs (AMD EPYC)."]}